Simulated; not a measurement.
{"subject": "A step of wet etching: the Ti–N bond of Ti(OOH)(OH)₂–NHTi(OH)₃, attacked in water by water, with 3 further water molecules", "context": "The cluster is a free molecule that stands for one site of titanium nitride in peroxide, with no lattice to hold it. A metal starts with at most four neighbours here, fewer than it has in many solids, and so may react far more easily than its film. Its levels include its uptake of water, which is taken to be fast, so they aren't like for like with a nonmetal's. It can take up only the case's own few waters, which it shares with any second metal, so it may still have too few. The etchant is met in rinses and every aqueous bath. Clusters and etchants are crossed systematically, so this needn't be a workable etch, and one step's rate isn't a film's etch rate.", "cluster_smiles": "O[O][Ti:1]([OH])([OH])[NH:2][Ti]([OH])([OH])[OH]", "etchant_smiles": "[OH2:3]", "numbered_atoms": "1 is the centre, 2 leaves it, and 3 or an atom like it attacks. Protons on N, O, S and halogens are free to move, so the names are of the starting forms.", "total_charge": 0, "method": {"search": "A learned potential (OrbMol-v2), with a correction for the solvent that we fitted to DFT, searched at random for the complexes, intermediates and saddles, with protons passing directly or by way of the other molecules. It kept only paths on which the named etchant breaks the named bond, though a water may bind the centre too, and which leave the cluster's other bonds whole. So an attack by another of the molecules, on another bond or on a capping group may be faster. It also left out structures with a further bridge to a metal, which can be much lower. Most of that search ran on a quicker network that we taught to copy the potential, which then refined the lowest. A second search tried more of the waters on each metal, and other ways of sharing them and their protons, at the minima and saddles of the likelier paths, and a third did so again at those that then seemed to decide the barrier. DFT converged those that seemed clearly lower, and ωB97M-V chose among them. B3LYP-D4 binds each of a metal's ligands about 10 kJ/mol more weakly than ωB97M-V. That, and its liking for H₃O⁺, were then allowed for in choosing those forms, the paths and the side wells. All structures are closed shells, so no path by way of radicals, or of the solid's own electrons and holes, was searched.", "structures_and_vibrations": "B3LYP-D4 in PySCF, in a C-PCM continuum of water with SMD's radii (but at least 2 Å for metals), then converged the lowest candidates, followed each saddle downhill to both its ends by relaxations in short steps, and gave the vibrations, by differences of its forces. Its basis is def2-SVP on H to F, and def2-TZVP on heavier atoms without the main groups' f functions, with diffuse functions on N, chalcogens and halogens. Every structure, vibration and energy here is from DFT or beyond. ", "energies": "Final energies are single points by PySCF, in the def2-TZVPD basis with density fitting, in SMD's continuum of water at 25 °C, with SMD18's radii for Br and I and at least 2 Å for each metal. Elements past Kr have def2's scalar-relativistic core potentials, and there is no other relativity, no spin–orbit coupling and no counterpoise correction. The second continuum is C-PCM, with 1.2 times the van der Waals radii (1.32 Å for H, and at least 2.4 Å for metals) and no surface tensions. The values in a vacuum are on the same structures. There most ions with two or more negative charges don't bind their last electrons, which only the basis holds in. CCSD(T) is a composite estimate of its basis limit in a vacuum, with ωB97M-V's solvation energy added: Hartree–Fock in quadruple zeta, MP2's correlation extrapolated from triple and quadruple zeta (both by PySCF), and Psi4's DLPNO-CCSD(T) less its local MP2 in triple zeta, with its normal cut-offs, but for a tight one on pairs and looser ones on triples. The bases are jun-cc-pV(n+d)Z for H, B to F and Al to Cl, cc-pwCVnZ for the d block, and aug-cc-pwCVnZ less its highest diffuse shell for the heavier p block, with core potentials from Cu on. The d block's outer cores and the heavier p block's d shells are correlated, and other cores are frozen. On 14 small reactions of ours, the local approximation was 0.014 eV (0.6% of their mean size) from canonical CCSD(T) on average, and at most 0.04 eV (3%), and bound every complex a little too weakly.", "charges_and_bond_orders": "Charges, Wiberg's bond orders (both in intrinsic atomic orbitals) and frontier levels are ωB97M-V's in SMD. Atoms are numbered by their lines in that point's own structure, and angles are in degrees.", "free_energies": "A free energy adds to each method's energy the zero-point and thermal terms of a rigid rotor and harmonic oscillator, with Grimme's free-rotor entropy for soft modes, at 1 mol/L. Each state is the lowest arrangement that was found for it, with no symmetry number or entropy of conformers, so values are for one bond. Changes of conformer and of hydrogen bonds, the moves of protons away from an intermediate's centre or within the reactants' and products' complexes, and a metal's uptake of water are all taken to be fast.", "barriers_and_rates": "The barrier is the largest rise in free energy along the path, from the separate reactants, their complex, or any intermediate that is reached before that rise's top. B3LYP-D4, with estimated thermal terms, judges which minima off the path are so reached. But where such a minimum seemed deep enough to raise the barrier, and its way in lay within about 30 kJ/mol of that top, ωB97M-V at 25 °C settles it for all methods. Every method's barrier is along the path that is lowest by ωB97M-V, which needn't be its own lowest. Rates are Eyring's, with no tunnelling or recrossing. The continuum is that of pure water at 25 °C at every temperature, which is a rough stand-in for a hot or concentrated bath, and its own entropy is counted in the energy. Bringing molecules together costs a gas's entropy here, so a barrier from the separate reactants probably grows too fast with temperature, by roughly 15 kJ/mol in 100 K, and these rates give no reliable activation energy."}, "known_errors": "These calculations missed their check against measurements, in every method. On 31 measured rates of molecules in water, ωB97M-V's barriers are 13 kJ/mol (17%) off on average, which is over a hundredfold in rate. It orders 49 of 53 clearly different pairs of molecules' rates rightly, but its differences are about as far off as the measured ones are large. Against 19 etch rates of Si, Ge and their compounds, each taken as one site's barrier, it's 27 kJ/mol (30%) off, and orders only 16 of 21 clear pairs rightly, so it doesn't predict selectivities. Its 22 activation energies are 30 kJ/mol (51%) too low on average. No molecule tested an oxidation, fluoride's attack on Si, or any bond of Si or Ge but Si–O, and nothing tested HfO₂, ZrO₂, a low-k film or any III–V compound but AlN. For metals, ωB97M-V's barriers are 15 kJ/mol (29%) too low on average for eight exchanges on dissolved Al and Ga. Against nine etch rates of metals' oxides they are 44 (54%) too low, and order only 8 of 14 clear pairs rightly. In our own tests, three new searches in place of the one, with an earlier and less thorough way of following them up, moved 102 barriers by 4 kJ/mol (6%) on average, 13 of them by over 10, and by at most 26. Converging and vibrating the structures again in a triple-zeta basis on every atom moved 21 smaller cases' barriers by 1.2 kJ/mol (1.4%) on average, and by at most 4. The forces leave out the grid's response. Adding it, on a finer grid, moved 34 structures' free energies by 0.3 kJ/mol on average (0.4% of a typical barrier), and by at most 3.", "separate_reactants": {"about": "The zero of every level is the cluster alone at 1 mol/L, and the etchant together with its waters at 13.8 mol/L, which is pure water's 55.3 shared among such clusters, each in the continuum. The cluster's form has NH₂(Ti)(Ti) and O(Ti) in place of the named form's NH(Ti)(Ti) and OH(Ti), since none was found that is clearly lower by ωB97M-V. Its metal has taken up no more water there, so the other levels include any that it then binds.", "cluster": {"centre": "Ti3", "centre's_charge": 1.51, "centre's_neighbours": [{"atoms": "Ti3–N6", "group": "NH₂(Ti), which leaves", "length_ang": 2.068, "bond_order": 0.58, "charge": -0.94, "hydrogen_bonds_accepted": 0}, {"atoms": "Ti3–O1", "group": "OH(O)", "length_ang": 2.08, "bond_order": 0.37, "charge": -0.38, "hydrogen_bonds_accepted": 0, "angle_from_the_leaving_atom": 87}, {"atoms": "Ti3–O2", "group": "O(O)", "length_ang": 1.869, "bond_order": 0.8, "charge": -0.42, "hydrogen_bonds_accepted": 0, "angle_from_the_leaving_atom": 120}, {"atoms": "Ti3–O4", "group": "OH", "length_ang": 1.803, "bond_order": 1.06, "charge": -0.74, "hydrogen_bonds_accepted": 0, "angle_from_the_leaving_atom": 98}, {"atoms": "Ti3–O5", "group": "OH", "length_ang": 1.798, "bond_order": 1.06, "charge": -0.75, "hydrogen_bonds_accepted": 0, "angle_from_the_leaving_atom": 110}], "highest_filled_eV": -10.706, "lowest_empty_eV": 0.516}, "etchant_with_its_waters": {"molecules": "4 H₂O", "highest_filled_eV": -11.552}}, "mechanism": "hydrolysis, in which the metal's uptake of water isn't counted as a step of its own", "lowest_path_found": [{"point": "the reactants' complex", "molecules": "Ti₂H₁₃NO₁₀ + H₂O", "free_energy_at_25_C_kJ_per_mol": {"ωB97M-V": -17.8, "PBE0-D3(BJ)": 0.7, "r²SCAN-D4": -12.7, "LC-ωPBE-D3(BJ)": -11.9, "ωB97M-V in C-PCM": -23.0}, "energy_without_thermal_terms_by_ωB97M-V_kJ_per_mol": -87.7, "centre": "Ti3", "centre's_charge": 1.47, "centre's_neighbours": [{"atoms": "Ti3–N6", "group": "NH₂(Ti), which leaves", "length_ang": 2.198, "bond_order": 0.41, "charge": -0.95, "hydrogen_bonds_accepted": 0}, {"atoms": "Ti3–O1", "group": "OH(O)", "length_ang": 2.125, "bond_order": 0.31, "charge": -0.41, "hydrogen_bonds_accepted": 0, "angle_from_the_leaving_atom": 87}, {"atoms": "Ti3–O2", "group": "O(O)", "length_ang": 1.907, "bond_order": 0.71, "charge": -0.47, "hydrogen_bonds_accepted": 0, "angle_from_the_leaving_atom": 88}, {"atoms": "Ti3–O4", "group": "OH", "length_ang": 1.86, "bond_order": 0.92, "charge": -0.81, "hydrogen_bonds_accepted": 0, "angle_from_the_leaving_atom": 169}, {"atoms": "Ti3–O5", "group": "OH", "length_ang": 1.843, "bond_order": 0.94, "charge": -0.8, "hydrogen_bonds_accepted": 0, "angle_from_the_leaving_atom": 89}, {"atoms": "Ti3–O11", "group": "OH", "length_ang": 1.975, "bond_order": 0.57, "charge": -0.83, "hydrogen_bonds_accepted": 2, "angle_from_the_leaving_atom": 80}]}, {"point": "saddle 1", "what": "Between the two ends of its descents, Ti3–O1 goes from 2.14 to 1.94 Å, Ti3–N6 breaks and H15 moves from O1 to O10.", "unstable_mode_per_cm": "89i", "that_mode_mostly_changes": ["Ti3–N6"], "free_energy_at_25_C_kJ_per_mol": {"ωB97M-V": 8.6, "PBE0-D3(BJ)": 16.4, "r²SCAN-D4": 3.0, "LC-ωPBE-D3(BJ)": 19.2, "ωB97M-V in C-PCM": 0.8}, "energy_without_thermal_terms_by_ωB97M-V_kJ_per_mol": -52.2, "centre": "Ti3", "centre's_charge": 1.48, "centre's_neighbours": [{"atoms": "Ti3–N6", "group": "NH₂(Ti), which leaves", "length_ang": 3.022, "bond_order": 0.08, "charge": -0.91, "hydrogen_bonds_accepted": 0}, {"atoms": "Ti3–O1", "group": "OH(O)", "length_ang": 2.095, "bond_order": 0.34, "charge": -0.39, "hydrogen_bonds_accepted": 0, "angle_from_the_leaving_atom": 87}, {"atoms": "Ti3–O2", "group": "O(O)", "length_ang": 1.907, "bond_order": 0.68, "charge": -0.44, "hydrogen_bonds_accepted": 1, "angle_from_the_leaving_atom": 84}, {"atoms": "Ti3–O4", "group": "OH", "length_ang": 1.804, "bond_order": 1.04, "charge": -0.78, "hydrogen_bonds_accepted": 0, "angle_from_the_leaving_atom": 73}, {"atoms": "Ti3–O5", "group": "OH", "length_ang": 1.89, "bond_order": 0.76, "charge": -0.82, "hydrogen_bonds_accepted": 1, "angle_from_the_leaving_atom": 74}, {"atoms": "Ti3–O13", "group": "OH", "length_ang": 1.827, "bond_order": 0.99, "charge": -0.78, "hydrogen_bonds_accepted": 0, "angle_from_the_leaving_atom": 171}], "other_changing_bonds": [{"atoms": "O1–H15", "length_ang": 1.053, "bond_order": 0.6}, {"atoms": "O10–H15", "length_ang": 1.454, "bond_order": 0.22}]}, {"point": "the products' complex", "molecules": "TiH₁₀NO₅⁺ + TiH₃O₅⁻ + H₂O", "free_energy_at_25_C_kJ_per_mol": {"ωB97M-V": -91.9, "PBE0-D3(BJ)": -78.2, "r²SCAN-D4": -90.4, "LC-ωPBE-D3(BJ)": -86.7, "ωB97M-V in C-PCM": -95.9}, "energy_without_thermal_terms_by_ωB97M-V_kJ_per_mol": -163.3, "centre": "Ti3", "centre's_charge": 1.51, "centre's_neighbours": [{"atoms": "Ti3–N6", "group": "NH₃(Ti), which leaves", "length_ang": 6.019, "bond_order": 0, "charge": -0.79, "hydrogen_bonds_accepted": 0}, {"atoms": "Ti3–O1", "group": "O(O)", "length_ang": 1.907, "bond_order": 0.68, "charge": -0.47, "hydrogen_bonds_accepted": 1}, {"atoms": "Ti3–O2", "group": "O(O)", "length_ang": 1.909, "bond_order": 0.68, "charge": -0.47, "hydrogen_bonds_accepted": 1}, {"atoms": "Ti3–O4", "group": "OH", "length_ang": 1.82, "bond_order": 0.99, "charge": -0.78, "hydrogen_bonds_accepted": 0}, {"atoms": "Ti3–O5", "group": "OH", "length_ang": 1.868, "bond_order": 0.81, "charge": -0.81, "hydrogen_bonds_accepted": 1}, {"atoms": "Ti3–O12", "group": "OH", "length_ang": 1.915, "bond_order": 0.7, "charge": -0.85, "hydrogen_bonds_accepted": 1}]}], "barrier": {"at_25_C_kJ_per_mol": {"ωB97M-V": 26.4, "PBE0-D3(BJ)": 16.4, "r²SCAN-D4": 15.7, "LC-ωPBE-D3(BJ)": 31.1, "ωB97M-V in C-PCM": 23.8}, "range_over_the_methods_kJ_per_mol": 15.4, "that_range_as_percent_of_ωB97M-V's_barrier": 58, "by_ωB97M-V_it_runs": "from the reactants' complex to saddle 1", "its_parts_by_ωB97M-V_kJ_per_mol": {"energy_in_a_vacuum": 21.4, "the_continuum": 14.1, "zero_point_energy": -9.7, "thermal_enthalpy": -1.1, "minus_T_times_entropy": 1.7}, "the_same_rise_by_the_structures'_B3LYP-D4_kJ_per_mol": 6.5}, "rates": [{"celsius": 25, "barrier_by_ωB97M-V_kJ_per_mol": 26.4, "log10_of_the_rate_per_second_in_pure_water": {"ωB97M-V": 8.2, "PBE0-D3(BJ)": 9.9, "r²SCAN-D4": 10.0, "LC-ωPBE-D3(BJ)": 7.3, "ωB97M-V in C-PCM": 8.6}}, {"celsius": 80, "barrier_by_ωB97M-V_kJ_per_mol": 26.7, "log10_of_the_rate_per_second_in_pure_water": {"ωB97M-V": 8.9, "PBE0-D3(BJ)": 8.9, "r²SCAN-D4": 10.5, "LC-ωPBE-D3(BJ)": 8.2, "ωB97M-V in C-PCM": 9.3}}, {"celsius": 160, "barrier_by_ωB97M-V_kJ_per_mol": 33.5, "log10_of_the_rate_per_second_in_pure_water": {"ωB97M-V": 8.9, "PBE0-D3(BJ)": 8.0, "r²SCAN-D4": 9.6, "LC-ωPBE-D3(BJ)": 7.6, "ωB97M-V in C-PCM": 9.9}}], "net_reaction": {"about": "That bond's reaction with the neutral reagent, between separate molecules in the continuum with no explicit water, each at 1 mol/L but for water, which is pure. The form of O[O][Ti]([OH])([OH])[NH][Ti]([OH])([OH])[OH] that is used has NH₂(Ti)(Ti) and O(Ti) in place of the named form's NH(Ti)(Ti) and OH(Ti), since none was found that is clearly lower by ωB97M-V. The form of [NH2][Ti]([OH])([OH])[OH] that is used has NH₃(Ti) and O(Ti) in place of the named form's NH₂(Ti) and OH(Ti), since none was found that is clearly lower by ωB97M-V. Against eight measured equilibria, ωB97M-V's net reactions are 28 kJ/mol (109%) too favourable for the four in which HF replaces a borate's OH, and 6 (47%) off on average for the rest.", "smiles": "O + O[O][Ti]([OH])([OH])[NH][Ti]([OH])([OH])[OH] >> O[O][Ti]([OH])([OH])[OH] + [NH2][Ti]([OH])([OH])[OH]", "free_energy_at_25_C_kJ_per_mol": {"ωB97M-V": -48.9, "PBE0-D3(BJ)": -39.0, "r²SCAN-D4": -41.6, "LC-ωPBE-D3(BJ)": -44.3, "CCSD(T)": -53.8, "ωB97M-V in C-PCM": -49.7}, "energy_without_thermal_terms_by_ωB97M-V_kJ_per_mol": -28.7}, "starts_in_the_search": 11617, "series": ["Ti(OH)₂–NHTi(OH)₃, with OH or OOH on the centre, in which what changes is the number of OOH groups on the centre", "Ti(OOH)(OH)₂–NHTi(OH)₃ with each etchant"], "structures_ang": {"the separate cluster": ["O 0.306 1.453 1.541", "O -0.389 2.413 0.696", "Ti 0.699 1.477 -0.501", "O -0.212 1.579 -2.054", "O 2.331 2.186 -0.757", "N 0.823 -0.584 -0.375", "Ti -0.826 -1.591 0.425", "O -0.344 -3.295 0.944", "O -1.180 -0.556 1.719", "O -2.134 -1.607 -0.872", "H -0.382 0.675 1.721", "H -1.145 1.363 -2.215", "H 2.814 2.800 -0.179", "H 1.059 -0.968 -1.298", "H -0.162 -3.550 1.862", "H 1.618 -0.811 0.239", "H -2.877 -0.984 -0.896"], "the reactants' complex": ["O 2.555 -0.389 0.647", "O 2.282 -0.848 2.005", "Ti 1.179 0.699 1.845", "O 2.427 2.009 2.282", "O 0.287 0.699 3.458", "N -0.396 -0.596 1.025", "Ti -0.510 -1.542 -0.846", "O -2.233 -0.302 -1.254", "O 1.342 -2.061 -0.796", "O -1.322 -2.937 -0.519", "O 0.454 1.889 0.446", "O -2.096 2.129 -0.282", "O 0.458 0.521 -1.817", "O -0.559 -1.829 -3.047", "H 2.100 -1.103 0.043", "H 2.727 2.772 1.768", "H -0.357 0.034 3.745", "H -1.257 -0.055 1.143", "H -2.240 0.641 -0.893", "H -0.471 -1.350 1.715", "H 1.562 -2.980 -0.582", "H 0.883 2.755 0.394", "H -2.661 2.251 0.496", "H -3.079 -0.701 -0.999", "H -1.160 2.094 0.069", "H 0.525 1.117 -1.018", "H 1.373 0.344 -2.081", "H -0.452 -1.007 -3.554", "H -1.362 -2.252 -3.393"], "saddle 1": ["O -0.532 -1.851 -1.619", "O 0.209 -2.121 -0.394", "Ti -1.539 -1.654 0.208", "O -1.199 -1.320 1.947", "O -2.832 -0.516 -0.572", "N -0.409 1.146 0.341", "Ti -0.059 1.688 -1.466", "O -1.811 1.564 -1.909", "O 0.283 3.456 -1.873", "O 0.534 0.214 -2.558", "O 2.434 -0.679 0.462", "O 1.178 -0.352 2.967", "O -2.457 -3.232 0.260", "O 2.059 1.605 -0.815", "H -0.079 -0.993 -2.025", "H -0.382 -0.936 2.351", "H 0.317 1.120 1.054", "H -1.322 1.268 0.778", "H -2.319 0.808 -1.500", "H 1.102 3.935 -1.677", "H 1.490 0.073 -2.628", "H 1.710 -1.192 0.039", "H 2.101 -0.533 1.375", "H 1.528 -0.892 3.694", "H 1.145 0.552 3.321", "H -3.617 -0.314 -0.038", "H -2.170 -3.949 0.849", "H 2.281 0.763 -0.311", "H 2.354 2.343 -0.260"], "the products' complex": ["O -0.931 -0.074 -2.152", "O 0.220 0.757 -2.517", "Ti 0.665 -1.094 -2.373", "O 1.311 -1.626 -3.988", "O 2.031 -0.953 -1.107", "N -1.397 2.847 1.682", "Ti -0.137 1.063 1.875", "O 1.328 2.025 2.534", "O -0.877 0.429 3.206", "O 0.758 2.027 -0.210", "O -1.595 0.282 0.425", "O -0.336 -2.610 -1.764", "O 0.944 -0.673 1.334", "O -1.062 -2.400 0.795", "H 1.413 -0.683 0.453", "H 1.720 2.104 -0.137", "H 2.717 -1.640 -1.062", "H -1.314 3.470 2.490", "H 0.595 1.574 -1.077", "H -1.133 3.390 0.856", "H 1.490 2.053 3.489", "H -2.389 2.613 1.586", "H 0.109 -3.455 -1.939", "H -1.330 0.258 -0.536", "H 0.816 -1.754 -4.813", "H 0.326 -1.447 1.288", "H -1.722 -0.669 0.643", "H -0.836 -2.588 -0.160", "H -1.386 -3.228 1.178"]}, "run_times": ["search by a learned potential (OrbMol-v2) plus a model of solvation (29 atoms): 695 s on 32 vCPUs (Intel Xeon).", "convergence of saddles, with the descents to their ends, by B3LYP-D4 in C-PCM water, in PySCF, 2 runs (29 atoms): 762 to 1,619 s each on 16 vCPUs (Intel Xeon).", "relaxation of the lowest candidates by B3LYP-D4 in C-PCM water, in PySCF, 5 runs (29 atoms): 557 to 821 s each on 16 vCPUs (AMD EPYC, Intel Xeon).", "search by a learned potential (OrbMol-v2) plus a model of solvation, 9 runs (10 to 29 atoms): 38 to 991 s each on 16 vCPUs (AMD EPYC, Intel Xeon).", "vibrations by B3LYP-D4 in C-PCM water, in PySCF, 3 runs (29 atoms): 1,035 to 1,226 s each on 32 vCPUs (AMD EPYC, Intel Xeon).", "def2-TZVPD single points in PySCF, in four functionals in SMD water, and in ωB97M-V also in C-PCM and a vacuum, 7 runs (29 atoms): 943 to 1,503 s each on 8 vCPUs (AMD EPYC, Intel Xeon).", "relaxation of the lowest candidates by B3LYP-D4 in C-PCM water, in PySCF (17 atoms): 375 s on 8 vCPUs (AMD EPYC).", "vibrations by B3LYP-D4 in C-PCM water, in PySCF (17 atoms): 475 s on 16 vCPUs (AMD EPYC).", "relaxation of the lowest candidates by B3LYP-D4 in C-PCM water, in PySCF, 4 runs (3 to 12 atoms): 17 to 133 s each on 4 vCPUs (AMD EPYC).", "vibrations by B3LYP-D4 in C-PCM water, in PySCF, 4 runs (3 to 12 atoms): 7 to 235 s each on 4 vCPUs (AMD EPYC, Intel Xeon).", "search by a learned potential (OrbMol-v2) plus a model of solvation, 3 runs (3 to 10 atoms): 10 to 238 s each on 4 vCPUs (AMD EPYC).", "def2-TZVPD single points in PySCF, in four functionals in SMD water, and in ωB97M-V also in C-PCM and a vacuum, 5 runs (3 to 17 atoms): 18 to 660 s each on 4 vCPUs (AMD EPYC)."]}